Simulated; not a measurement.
{"formula": "SrFe2Si2", "space_group": "Fddd", "property": "Bader charges", "method": {"name": "r²SCAN, with Bader's analysis of the density", "program": "our DFT code", "known_error": "In our tests on over 100 crystals, our DFT code's and VASP's mean charges of an element differed by 0.01 e in the median, and by about 0.3 e at most, in perchlorates, where our DFT code's match a calculation with all the electrons."}, "notes": ["A Bader charge is not an oxidation state: in a salt it's usually smaller, and in an alloy it also counts how the atoms share the space.", "Our own script averages the atoms' charges, and gives any maximum of the density on a bond between two like atoms of a non-metal or metalloid to those atoms.", "Electrons between the atoms, as in an electride, count as an atom's unless the density has a maximum there.", "The remaining notes are on the crystal's structure and ground state.", "r²SCAN puts the magnetic metals Cr, Fe and Co too low in energy beside many of their compounds, so one that has been made can seem unstable, most of all where that element is among its competing phases.", "r²SCAN can give a metal moments that are too large, or that the real one lacks, and can choose the wrong order."], "caution": "The crystal's structure or ground state is in some doubt; see the notes after the results.", "structure": {"origin_choice": 2, "cell": {"a": 5.971, "b": 9.968, "c": 12.102}, "sites": [["Sr", "8a", 0.125, 0.125, 0.125], ["Fe", "16g", 0.125, 0.125, 0.508], ["Si", "16f", 0.125, 0.4434, 0.125]], "relaxed_in": "r²SCAN", "starting_structure": "a calculated one from the Alexandria database"}, "values": {"mean_charges_e": {"Sr": 1.39, "Fe": -0.29, "Si": -0.41}, "mean_basin_volumes_Å3": {"Sr": 18.2, "Fe": 15.7, "Si": 20.2}}, "ground_state": {"method": "r²SCAN", "program": "our DFT code", "energy_above_hull_meV_per_atom": 149, "magnetic_order": "antiferromagnetic"}, "notes_on_the_results": {"notes": ["The remaining notes are on the crystal's structure and ground state.", "Another structure of this formula, one built by analogy with a form of SrCo₂Si₂, in space group I4/mmm, lies 46 meV per atom below the crystal."]}, "run_times": {"this_property": ["Our DFT code, r²SCAN single point with Bader charges (10 atoms, 500 k-points, spin-polarised): 52 s on 16 vCPUs (AMD EPYC)."]}}